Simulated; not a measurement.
{"formula": "Pd4AgAu", "space_group": "Cmmm", "property": "electric field gradients and quadrupole couplings", "method": {"name": "r²SCAN", "program": "our DFT code", "known_error": "These runs use's own PAW data, which differ from the ground state's."}, "notes": ["The gradients are for atoms at rest. Vzz is the tensor's principal value of largest size. A coupling is the size of eQVzz/h, for the isotope's tabulated quadrupole moment Q (Stone, IAEA, INDC(NDS)-0833, 2021). A site's number counts its element's sites in the structure's order.", "Spin–orbit coupling is left out, which can move the gradients at and beside Au. In our tests it moved some heavy elements' by next to nothing, and Bi's in Bi₂Se₃ by over half."], "caution": "Some of these results are doubtful; see the notes after them.", "values": {"sites": {"Pd1": {"Vzz_1e21_V_per_m2": -3.29, "asymmetry": 0.1, "isotope": "105Pd", "quadrupole_coupling_size_MHz": 52.6, "highest_NQR_line_MHz": 15.7}, "Pd2": {"Vzz_1e21_V_per_m2": -2.33, "asymmetry": 0.41, "isotope": "105Pd", "quadrupole_coupling_size_MHz": 37.1, "highest_NQR_line_MHz": 10.8}, "Ag": {"Vzz_1e21_V_per_m2": -0.31, "asymmetry": 0.23}, "Au": {"Vzz_1e21_V_per_m2": -3.0, "asymmetry": 0.63, "Vzz_axis": "along b", "isotope": "197Au", "quadrupole_coupling_size_MHz": 39.7, "highest_NQR_line_MHz": 21.1}}}, "structure": {"cell": {"a": 3.948, "b": 12.048, "c": 3.959}, "sites": [["Pd", "4i", 0, 0.331, 0], ["Pd", "4j", 0, 0.1697, 0.5], ["Ag", "2a", 0, 0, 0], ["Au", "2c", 0.5, 0, 0.5]], "relaxed_in": "r²SCAN", "starting_structure": "a calculated one from the Alexandria database"}, "ground_state": {"method": "r²SCAN", "program": "our DFT code", "energy_above_hull_meV_per_atom": 14, "magnetic_order": "none"}, "notes_on_the_results": {"notes": ["At Au, a coarser mesh of k-points changes the gradient by 6%.", "By Löwdin's projections in our DFT code, Au's d orbitals hold 9.75 electrons, and dxy + dx²−y² − (dxz + dyz)/2 − dz² is +0.02, with z along the axis of Vzz. These counts move charge from anions to cations, so they compare only between sites with like neighbours, and to about 0.03 electron. A positive imbalance makes Vzz more positive, but uneven p orbitals, which aren't counted, often outweigh it.", "The gradient at Pd1 and Pd2 is what is left of large parts that cancel. In our repeats of gradients over 0.3 × 10²¹ V/m² that passed our other checks, our DFT code's and VASP's sizes differed by over a quarter at 3 of 36 sites of Pd.", "The gradient at Au is less sure than the known error says. Those of linear gold(I) were 11 to 38% too small, and those of square-planar gold(III) up to 1.9 mm/s off, most of all where the measured one is near zero.", "At Pd1, Pd2 and Ag, a coarser mesh of k-points may change the gradient by up to a quarter, or by 0.04 × 10²¹ V/m² where it is small."]}, "run_times": {"this_property": ["Our DFT code, r²SCAN single point with electric field gradients (6 atoms, 4,200 k-points): 1.9 min on 4 vCPUs (Intel Xeon).", "Our DFT code, r²SCAN single point with electric field gradients on a coarser k-mesh as a check (6 atoms, 2,080 k-points): 69 s on 4 vCPUs (Intel Xeon).", "Our DFT code, r²SCAN single point (6 atoms, 972 k-points): 20 s on 4 vCPUs (AMD EPYC).", "Together these used 14 vCPU-minutes."]}}